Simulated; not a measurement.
{"formula": "La3FeIn3Ge2", "space_group": "P-62m", "property": "electric field gradients and quadrupole couplings", "method": {"name": "r²SCAN", "program": "dft", "known_error": "In our tests on 74 crystals, none a known magnet or with a U, 83 quadrupole couplings lay typically 10% from the measured ones, but small ones can be far off, and in four salts with nearly degenerate d orbitals Fe's Mössbauer splittings were mostly 1.6 to 3 times too large."}, "notes": ["The gradients are for atoms at rest. Vzz is the tensor's principal value of largest size. A coupling is the size of eQVzz/h, for the isotope's tabulated quadrupole moment Q (Stone, IAEA, INDC(NDS)-0833, 2021).", "Spin–orbit coupling is left out, which can move the gradients at and beside In. In our tests it moved some heavy elements' by next to nothing, and Bi's in Bi₂Se₃ by over half.", "The remaining notes are on the crystal's structure and ground state.", "r²SCAN puts the magnetic metals Cr, Fe and Co too low in energy beside many of their compounds, so one that has been made can seem unstable, most of all where that element is among its competing phases.", "r²SCAN can give a metal moments that are too large, or that the real one lacks, and can choose the wrong order."], "caution": "Some of these results are doubtful; see the notes after them.", "values": {"sites": {"La": {"Vzz_1e21_V_per_m2": 5.29, "asymmetry": 0.64, "isotope": "139La", "quadrupole_coupling_size_MHz": 26.3, "highest_NQR_line_MHz": 5.4}, "Fe": {"Vzz_1e21_V_per_m2": -3.56, "asymmetry": 0.52}, "In": {"Vzz_1e21_V_per_m2": -12.5, "asymmetry": 0.12, "Vzz_axis": "along c", "isotope": "115In", "quadrupole_coupling_size_MHz": 234, "highest_NQR_line_MHz": 38.9}, "Ge": {"Vzz_1e21_V_per_m2": -11.5, "asymmetry": 0.03, "isotope": "73Ge", "quadrupole_coupling_size_MHz": 54.5, "highest_NQR_line_MHz": 9.09}}}, "structure": {"cell": {"a": 7.591, "c": 4.469}, "sites": [["La", "3f", 0.4045, 0, 0], ["Fe", "1a", 0, 0, 0], ["In", "3g", 0.765, 0, 0.5], ["Ge", "2d", "1/3", "2/3", 0.5]], "relaxed_in": "r²SCAN", "starting_structure": "a calculated one from the Alexandria database"}, "ground_state": {"method": "r²SCAN", "program": "dft", "energy_above_hull_meV_per_atom": 66, "magnetic_order": "antiferromagnetic"}, "notes_on_the_results": {"notes": ["By Löwdin's projections, In's p orbital along the axis of Vzz holds 0.88 electrons, and the two across it 0.65 each on average. These counts move charge from anions to cations, so they compare only between sites with like neighbours, and to about 0.03 electron. In our tests such counts followed large changes of a gradient, but not always those of about 10%.", "At La, Fe and Ge, a coarser mesh of k-points may change the gradient by up to a quarter, or by 0.04 × 10²¹ V/m² where it is small.", "The gradients are those of the magnetic state, whose order, uneven filling of the orbitals or slight distortion can give a site a gradient or an asymmetry that the structure's symmetry forbids. Where it makes a site's atoms differ, the largest is given. Vzz runs from −3.74 to +5.29 at La. An NQR line leaves out the hyperfine field of that order, which would split it.", "The remaining notes are on the crystal's structure and ground state.", "In its magnetic order, a distortion shifts atoms by up to 0.02 Å, which is averaged out in the structure that is given."]}, "run_times": {"this_property": ["r²SCAN single point with electric field gradients, 2 runs (18 atoms, spin-polarised): 66 s (240 k-points) and 4.0 min (576 k-points) on 16 vCPUs.", "r²SCAN single point (18 atoms, 240 k-points, spin-polarised): 2.3 min on 16 vCPUs (AMD EPYC).", "Together these used 2.0 vCPU-hours."]}}